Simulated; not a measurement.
{"formula": "YbCoGa5", "space_group": "P4/mmm", "property": "phonon spectrum", "method": {"name": "harmonic phonons by finite displacements in r²SCAN", "program": "The DFT code for the forces and phonopy 4.13 for the interpolation, with our own scripts for the force constants and sums", "known_error": "In our tests on crystals that r²SCAN makes metals without moments, the entropy at 298 K was typically 2% from the measured one and at worst 13% too low (13 crystals), the highest optical frequency at Γ, without any longitudinal shift, typically 4% and at worst 14% (14), and the zone's boundary wasn't tested."}, "notes": ["The force constants are from frozen waves at 8 distinct wavevectors, on a superlattice that is at least 11 Å across.", "The electrons are smeared by 0.15 eV, which weakens any anomaly that comes from the Fermi surface.", "The sums over the modes are given whether or not the crystal survives to each temperature, and leave out anharmonicity, thermal expansion and the electrons' part.", "The k-points can move a metal's low modes far: in our tests a denser mesh raised one by half in one metal, and made a large imaginary one real in another.", "An instability that the Fermi surface causes between the calculated wavevectors could be missed, as could a weak one to a uniform strain.", "The Debye temperature is that of a Debye spectrum with the same mean frequency, and can lie far from the usual one, which rests on the sound waves.", "The dispersion's lines are in the reciprocal axes of the conventional cell, and run from Γ up to the wave that doubles the primitive cell. A point with * is interpolated, which is least sure for the lowest branches, and can make a real mode imaginary.", "The values leave out spin–orbit coupling.", "The remaining notes are on the crystal's structure and ground state.", "r²SCAN binds trivalent Yb too weakly, by about 0.6 eV for each Yb atom beyond its usual error, and divalent YbCl₂ by 0.4, in our tests against measurement. It also puts Yb's filled 4f levels too high, which narrows the gap of a compound of divalent Yb or closes it."], "structure": {"cell": {"a": 4.159, "c": 6.692}, "sites": [["Yb", "1a", 0, 0, 0], ["Co", "1b", 0, 0, 0.5], ["Ga", "1c", 0.5, 0.5, 0], ["Ga", "4i", 0, 0.5, 0.308]], "relaxed_in": "r²SCAN", "starting_structure": "a measured one from the Crystallography Open Database"}, "values": {"has_imaginary_modes": false, "highest_frequency_cm-1": 257, "optical_frequencies_at_gamma_cm-1": [93, 93, 106, 106, 108, 117, 136, 136, 152, 179, 179, 184, 184, 209, 218, 225, 254, 254], "frequencies_at_zone_boundary_cm-1": {"M": [52, 67, 75, 79, 97, 97, 130, 130, 134, 144, 148, 161, 165, 166, 166, 205, 205, 217, 249, 249, 251], "A": [52, 64, 82, 86, 86, 103, 112, 132, 132, 132, 142, 156, 169, 179, 179, 189, 189, 221, 247, 254, 254], "Z": [60, 60, 68, 68, 98, 100, 100, 104, 114, 132, 151, 151, 159, 159, 198, 198, 201, 215, 227, 254, 254], "X": [79, 83, 85, 100, 108, 110, 111, 118, 127, 134, 142, 149, 154, 181, 182, 191, 204, 220, 235, 250, 257], "R": [87, 92, 101, 104, 104, 105, 109, 116, 116, 125, 146, 148, 155, 158, 192, 194, 210, 218, 229, 248, 252]}, "dispersion_cm-1": {"(ζ, 0, 0)": {"ζ = 0": [0, 0, 0, 93, 93, 106, 106, 108, 117, 136, 136, 152, 179, 179, 184, 184, 209, 218, 225, 254, 254], "ζ = 1/8*": [28, 28, 46, 91, 94, 106, 108, 109, 119, 135, 143, 147, 175, 176, 183, 184, 210, 221, 225, 254, 255], "ζ = 1/4*": [52, 54, 86, 89, 97, 105, 108, 117, 124, 131, 139, 156, 167, 169, 182, 184, 211, 225, 227, 252, 255], "ζ = 3/8*": [70, 74, 87, 99, 105, 110, 114, 115, 123, 134, 135, 157, 157, 180, 181, 183, 208, 222, 233, 251, 256], "ζ = 1/2": [79, 83, 85, 100, 108, 110, 111, 118, 127, 134, 142, 149, 154, 181, 182, 191, 204, 220, 235, 250, 257]}, "(ζ, ζ, 0)": {"ζ = 0": [0, 0, 0, 93, 93, 106, 106, 108, 117, 136, 136, 152, 179, 179, 184, 184, 209, 218, 225, 254, 254], "ζ = 1/8*": [39, 42, 63, 89, 94, 103, 109, 115, 120, 140, 142, 144, 170, 174, 180, 186, 211, 224, 226, 252, 256], "ζ = 1/4": [71, 71, 78, 94, 96, 107, 115, 123, 125, 134, 150, 150, 163, 168, 172, 180, 212, 226, 237, 248, 257], "ζ = 3/8*": [62, 74, 77, 90, 94, 106, 112, 129, 133, 143, 160, 161, 162, 164, 167, 184, 207, 224, 248, 248, 253], "ζ = 1/2": [52, 67, 75, 79, 97, 97, 130, 130, 134, 144, 148, 161, 165, 166, 166, 205, 205, 217, 249, 249, 251]}, "(0, 0, ζ)": {"ζ = 0": [0, 0, 0, 93, 93, 106, 106, 108, 117, 136, 136, 152, 179, 179, 184, 184, 209, 218, 225, 254, 254], "ζ = 1/8*": [18, 18, 28, 91, 91, 105, 105, 108, 119, 138, 138, 149, 174, 174, 188, 188, 208, 217, 226, 254, 254], "ζ = 1/4*": [34, 34, 55, 85, 85, 103, 103, 107, 124, 140, 143, 143, 168, 168, 193, 193, 205, 216, 226, 254, 254], "ζ = 3/8*": [50, 50, 76, 76, 80, 101, 101, 106, 126, 130, 148, 148, 162, 162, 197, 197, 202, 216, 227, 254, 254], "ζ = 1/2": [60, 60, 68, 68, 98, 100, 100, 104, 114, 132, 151, 151, 159, 159, 198, 198, 201, 215, 227, 254, 254]}}, "density_of_states": {"bin_width_cm-1": 20, "percent_of_modes": [0, 0, 2, 7, 14, 13, 12, 10, 12, 7, 6, 7, 11]}, "mean_frequency_cm-1": 151, "mean_frequency_by_element_cm-1": {"Yb": 120, "Co": 207, "Ga": 146}, "debye_temperature_of_the_mean_frequency_K": 290, "widest_gap_cm-1": 0, "zero_point_energy_meV_per_atom": 28.1, "vibrational_free_energy_meV_per_atom": {"50 K": 28, "100 K": 24, "200 K": 3, "298 K": -28, "600 K": -169, "1000 K": -414}, "vibrational_entropy_J_per_K_mol_atoms": {"50 K": 3.5, "100 K": 12.2, "200 K": 26.2, "298 K": 35.4, "600 K": 52.4, "1000 K": 65.0}, "isochoric_heat_capacity_J_per_K_mol_atoms": {"50 K": 8.0, "100 K": 17.0, "200 K": 22.4, "298 K": 23.7, "600 K": 24.6, "1000 K": 24.8}, "isochoric_specific_heat_at_298_K_J_per_g_K": 0.286, "mean_on_site_force_constant_N_per_m": {"Yb": 163, "Co": 160, "Ga": 99}, "rms_displacement_along_one_axis_at_298_K_Å": {"Yb": 0.066, "Co": 0.071, "Ga": 0.089}, "rms_displacement_along_one_axis_at_0_K_Å": {"Yb": 0.03, "Co": 0.04, "Ga": 0.044}, "rms_displacement_by_axis_at_298_K_Å": {"Yb": {"c": 0.067, "perpendicular to c": 0.065}, "Co": {"c": 0.076, "perpendicular to c": 0.068}, "Ga": {"c": 0.085, "perpendicular to c": 0.091}}}, "ground_state": {"method": "r²SCAN", "program": "dft", "energy_above_hull_meV_per_atom": 0, "magnetic_order": "none"}, "notes_on_the_results": {"notes": ["The zone's boundary is listed only where a wave doubles the cell. The softest mode there has 100% of its kinetic energy on Ga, and moves the atoms mostly perpendicular to c. Ga moves furthest.", "The spectrum has no gap wider than 6 cm⁻¹.", "The remaining notes are on the crystal's structure and ground state.", "Spin–orbit coupling takes the ground state's density of states at the Fermi level from 0.39 to 0.50 per eV per atom."]}, "run_times": {"this_property": ["r²SCAN single point (7 atoms, 864 k-points): 30 s on 4 vCPUs (Intel Xeon).", "r²SCAN single point, 31 runs: from 22 s (7 atoms, 864 k-points) to 4.8 min (28 atoms, 216 k-points) on 16 vCPUs, summing to 43 min.", "phonopy, phonon spectrum and thermal properties from given force constants (7 atoms): 2 s on 4 vCPUs (AMD EPYC).", "phonopy, phonon density of states from given force constants (7 atoms): 2 s on 4 vCPUs (AMD EPYC).", "phonopy, phonon dispersion from given force constants (7 atoms): 2 s on 4 vCPUs (AMD EPYC).", "Together these used 11 vCPU-hours."]}}